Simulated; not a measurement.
{"formula": "ZrSiAs2", "space_group": "Pm", "property": "relaxed structure and formation energy", "method": {"name": "r²SCAN", "program": "dft", "known_error": "On compounds other than oxides and halides in our tests, it missed measured formation enthalpies by 0.06 eV per atom and volumes by 1.6% on average. Its competing phases and elements may have used one too. Put on one zero, their energies agreed within 0.13 meV per atom in nine of ten, but about one magnetic run in fifty ended in another state."}, "notes": ["A learned potential took the relaxation's first steps, and DFT finished it. No distortion of lower symmetry was looked for, except any that an order of spins or orbitals brings, so the crystal may be unstable against one.", "The hull is built from a list of measured and predicted phases of these elements, in the same method. Most of those were relaxed by a learned potential and then loosely by DFT, which in a few left the potential's cell as it was.", "In our tests the cohesive energies of 22 transition metals missed by 0.4 eV per atom on average, and a compound carries its elements' errors in proportion.", "A label such as As1 counts that element's sites, in the structure's order.", "The formation energy is relative to ω-Zr (lower in r²SCAN than its usual form), diamond Si and black As (not its usual form).", "Our list of phases has no other structure of this formula, so none was compared."], "caution": "Some of these results are doubtful; see the notes after them.", "values": {"formation_energy_eV_per_atom": -0.714, "energy_above_hull_meV_per_atom": 14, "cohesive_energy_eV_per_atom": 4.74, "band_gap_eV": 0.0, "states_at_fermi_level_per_eV_per_atom": 0.014, "unenhanced_sommerfeld_coefficient_mJ_per_K2_per_mol_of_atoms": 0.03, "density_g_per_cm3": 5.98, "volume_Å3_per_atom": 18.67, "magnetic_order": "none", "dimensions_of_bonding": 3, "is_polar": true, "nearest_neighbours_Å": {"Si–As": 2.34, "Zr–Si": 2.81}, "neighbours": {"Zr": "2 Si at 2.81 Å, 7 As at 2.81 to 3.00 Å and 4 Zr (2 at 3.75 and 2 at 3.86 Å)", "Si": "3 As (1 at 2.34 and 2 at 2.44 Å) and 2 Zr at 2.81 Å [SiAs₃, with angles of 95 and 101°; 2 more As at 2.98 Å]", "As1": "2 Si at 2.44 Å (101° apart) and 3 Zr (1 at 2.83, 1 at 2.96 and 1 at 3.00 Å)", "As2": "1 Si at 2.34 Å and 4 Zr (2 at 2.81 and 2 at 2.82 Å)"}, "shortest_distances_of_other_pairs_Å": {"Si–Si": 3.75}, "lowest_mixture_of_other_formulas": [{"formula": "SiAs", "space_group": "Cmc2_1", "share_of_atoms": 0.5, "formation_energy_eV_per_atom": -0.124, "structure_is_by_analogy": true}, {"formula": "ZrAs", "space_group": "P6_3/mmc", "share_of_atoms": 0.5, "formation_energy_eV_per_atom": -1.332, "structure_is_from": "the Materials Project"}], "energy_above_that_mixture_meV_per_atom": 14}, "structure": {"cell": {"a": 3.861, "b": 3.753, "c": 5.508, "beta": 110.63}, "sites": [["Zr", "1a", 0, 0, 0], ["Si", "1b", 0.0732, 0.5, 0.3948], ["As", "1a", 0.6844, 0, 0.4189], ["As", "1b", 0.4201, 0.5, 0.84]], "relaxed_in": "r²SCAN", "before_relaxation": {"source": "a calculated one from the Alexandria database", "space_group": "Pm", "cell": {"a": 3.863, "b": 3.778, "c": 5.513, "beta": 110.42}, "sites": [["Zr", "1a", 0, 0, 0], ["Si", "1b", 0.0772, 0.5, 0.39], ["As", "1a", 0.6841, 0, 0.4229], ["As", "1b", 0.4215, 0.5, 0.84]]}}, "notes_on_the_results": {"notes": ["The states at the Fermi level are averaged over about 0.1 eV. The mesh of k-points doesn't resolve so few, so they and the Sommerfeld coefficient are only rough.", "Through its 7 As, Zr shares faces with 2 Zr, edges with 2 Zr and 2 Si, and corners with 8 Zr and 6 Si. Through its 3 As, Si shares edges with 2 Zr, and corners with 6 Zr and 2 Si (Si–As–Si 101°).", "The relaxed crystal is itself among the listed phases, one from Alexandria.", "No moments survive from a start with parallel spins.", "It has no gap, as the valence and conduction bands overlap, by at least 0.18 eV.", "Its bands, in r²SCAN, touch or overlap only slightly, and that functional can close a real gap."]}, "run_times": {"relaxation_and_ground_state": ["The learned potential PET-MAD, first guess at the structure, which DFT may not use (4 atoms): 11 s on 4 vCPUs (Intel Xeon).", "r²SCAN single point, 4 runs (4 atoms): from 8 s (420 k-points, light settings) to 19 s (420 k-points, spin-polarised, light settings) on 4 vCPUs (AMD EPYC), summing to 50 s.", "r²SCAN relaxation (4 atoms, 240 k-points, 7 steps): 19 s on 4 vCPUs (AMD EPYC).", "r²SCAN relaxation (4 atoms, 2,808 k-points, 6 steps): 32 s on 16 vCPUs (AMD EPYC).", "r²SCAN single point with band energies, 2 runs (4 atoms, 576 k-points): 17 s (bands at 791 k-points) and 26 s (bands at 2,746 k-points) on 16 vCPUs (AMD EPYC).", "r²SCAN single point with band energies, 2 runs (4 atoms, 576 k-points): 18 s (bands at 50 k-points) and 18 s (bands at 20 k-points) on 4 vCPUs (Intel Xeon).", "Together these used 28 vCPU-minutes."]}}